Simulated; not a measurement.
{"formula": "Ag2HgBr3Cl", "space_group": "Cm", "property": "band gap", "method": {"name": "HSE06, without phonons or spin–orbit coupling, but for the values that name the coupling", "program": "dft", "known_error": "In our tests on 80 compounds of Cu or Ag, HSE06 missed the measured gap by 0.35 eV on average, and was usually too narrow."}, "notes": ["HSE06's band edges were sought on its k-mesh, at points where the ground state's bands lie at or near their edges, and where its own levels pointed to a narrower gap. So a place that symmetry doesn't fix is usually taken from those bands, and is only rough.", "The change that spin–orbit coupling makes to the gap is from HSE06 made self-consistent with it.", "Coordinates of k are in the reciprocal axes of the conventional cell."], "caution": "The crystal's structure or ground state is in some doubt; see the notes after the results.", "values": {"band_gap_eV": 1.93, "gap_type": "indirect, but nearly direct", "valence_top_at": "near k = (0.13, 0.13, 0.07)", "conduction_bottom_at": "Γ", "least_direct_gap_eV": 1.95, "least_direct_gap_at": "Γ", "band_gap_with_spin_orbit_eV": 1.9, "least_direct_gap_with_spin_orbit_eV": 1.92}, "structure": {"cell": {"a": 13.982, "b": 4.215, "c": 6.859, "beta": 115.16}, "sites": [["Ag", "2a", 0, 0, 0], ["Ag", "2a", 0.2506, 0, 0.2409], ["Hg", "2a", 0.525, 0, 0.5512], ["Br", "2a", 0.3877, 0, 0.7144], ["Br", "2a", 0.6305, 0, 0.3166], ["Br", "2a", 0.8796, 0, 0.2244], ["Cl", "2a", 0.1368, 0, 0.8126]], "relaxed_in": "r²SCAN+rVV10", "starting_structure": "a calculated one from the Open Quantum Materials Database"}, "ground_state": {"method": "r²SCAN+rVV10", "program": "dft", "energy_above_hull_meV_per_atom": 25, "band_gap_eV": 1.1, "band_gap_with_spin_orbit_eV": 1.08, "magnetic_order": "none"}, "notes_on_the_results": {"notes": ["At their nearest, the two edges' k-points lie 0.23 Å⁻¹ apart.", "The remaining notes are on the crystal's structure and ground state.", "The crystal's relaxation moved far from the starting structure.", "The crystal's relaxation began in space group P1 with 7 atoms in the primitive cell, and ended within 0.03 Å of the higher symmetry of space group Cm."]}, "run_times": {"this_property": ["HSE06 single point with band energies, 2 runs (7 atoms, bands at 2 k-points): 14 s (24 k-points) and 51 s (96 k-points) on 16 vCPUs (Intel Xeon).", "HSE06+SOC single point with band energies (7 atoms, 24 k-points, bands at 2 k-points): 2.2 min on 16 vCPUs (Intel Xeon).", "Together these used 53 vCPU-minutes."]}}